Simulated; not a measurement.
{"material": "ZrO2 with uncompensated vacancies on 3.12% of the O sites, as a (111) film at +2% biaxial strain", "wanted": "its permittivity, stiffness and piezoelectric constants", "series": ["ZrO2 with n uncompensated anion vacancies, in a cell of 32 formula units, as a (111) film at +2% strain: the number n changes", "Fluorite oxides with 2 uncompensated anion vacancies, in a cell of 32 formula units, as a (111) film at +2% strain: the host changes", "ZrO2 with 2 uncompensated anion vacancies, in a cell of 32 formula units, as a (111) film: the strain changes"], "method": "Plane-wave PAW DFT in our DFT code, at 0 K, in a neutral periodic cell of 32 formula units, Zr32O62, with a smooth cutoff centred at 570 eV (510 in HSE06). Structures were searched with the learned potential PET-MAD, and relaxed on the forces of r²SCAN+rVV10. Vacancies and guest anions are on the lowest sites that a search of each stress-free phase found. The search for the tetragonal phase leans against forms in which Hf and Zr lose their eighth bond, so such a form can lie lower. The film is a bulk cell with no surfaces, whose plane is held at this strain from the same composition's stress-free polar phase (positive is tensile). It can stretch and shear out of that plane. The other phases are clamped to that plane, each in the lowest of the orientations that fit it best. One that wasn't found may last in an orientation that fits less well. Values in r²SCAN, PBEsol and LDA are each relaxed again in that functional, on its own lattice. Gaps are between the last filled and the first empty level on four k-points that include Γ, after a search for lower electronic states, and HSE06's are on the r²SCAN+rVV10 structures. Optical permittivities and Born charges are by perturbation theory, on k-points that our DFT code refines. The ions' harmonic response, the stiffness and the Berry phases are by finite differences on the k-point (¼, ¼, ¼).", "definitions": "Permittivities are relative and at fixed strain, stiffnesses are at fixed field, and piezoelectric constants are the proper ones. All are those of one domain, with no part from moving walls, hopping defects or a change of phase. Axes 1, 2 and 3 are x, y and z, which lie along or near each cell's a, b and c. In the polar phase a is the long axis, and c points along the polarisation as counted from the fluorite structure. The tetragonal phase has a cell like the fluorite's, and its fourfold axis is that of its largest shift, which is usually a. d33f is along the normal of the film, with the plane across it clamped. A mean is a third of the trace. Stiffnesses are the slopes of the stress in the strained state, and C13 is that of σ3. The effective polar frequency is that at which one vibration with all the Born charges' strength would give the ions' part of the permittivity. The shifts are means along axis 3, for a field or a strain along it, and linearity is tested only there. Coordinations are Hoppe's effective ones.", "known_errors": ["Mean errors of r²SCAN+rVV10 against measurements at room temperature, with marks that were set beforehand: monoclinic and polar fluorites' static permittivity, 17% on 4 values (mark 25%); bulk yttria-stabilised zirconia's static permittivity, 21% on 4 values (mark 20%) and 44% on 1 change with doping, which misses; doped tetragonal and cubic films' static permittivity, 41% on 6 values (mark 25%), which misses; yttria-stabilised zirconia's optical permittivity, 9% on 1 value (mark 10%).", "For HfO2 and its alloys alone, the sizes were off by these amounts: static permittivity −31 to +145% (8 values).", "For ZrO2 and its alloys alone, the sizes were off by these amounts: static permittivity −11 to +27% (6 values); optical permittivity +9% (1 value).", "Laboratories differ by up to about half on these permittivities. Stiffnesses, piezoelectric constants, strained films and uncompensated vacancies weren't checked against measurements.", "Against denser k-meshes, in one or two doped cells, the semilocal permittivities, stiffnesses and e33 moved by 0.2% at most, and the shears' e by under 2%, but the one k-point splits tetragonal HfO2's two equal principal values by up to 6%.", "In 16 polar cells VASP, along our DFT code's patterns of shifts, differed on average by 2.9% in the ions' part of ε33, 3.7% in e33 and 0.6% in C33.", "In 3 doped hafnias, the standard deviation between two or three quasi-random arrangements was 0 to 2% in the monoclinic phase's mean static permittivity, 1 to 5% in the polar one's, 18 to 39% in the tetragonal one's and 7 to 43% in e33.", "In 5 doped zirconias, the standard deviation between two or three quasi-random arrangements was 0 to 1% in the monoclinic phase's mean static permittivity, 1 to 10% in the polar one's, 2 to 7% in the tetragonal one's and 3 to 32% in e33."], "doubts": ["Some of these results are doubtful; see the notes after them."], "phases": {"polar orthorhombic (Pca2₁)": {"mean_static_permittivity": {"r²SCAN+rVV10": 27.5, "r²SCAN": 28.5, "PBEsol": 28.9, "LDA": 26.7}, "static_permittivity_normal_to_the_film": {"r²SCAN+rVV10": 26.3, "r²SCAN": 27.2, "PBEsol": 27.6, "LDA": 25.9}, "static_permittivity_11_22_33": {"r²SCAN+rVV10": [22.8, 29.2, 30.4], "r²SCAN": [23.1, 30.6, 31.8], "PBEsol": [24.3, 31.2, 31.0], "LDA": [23.0, 28.8, 28.4]}, "mean_optical_permittivity": {"r²SCAN+rVV10": 5.51, "r²SCAN": 5.49, "PBEsol": 6.1, "LDA": 6.12}, "e33_C_per_m2": {"r²SCAN+rVV10": -1.93, "r²SCAN": -1.86, "PBEsol": -1.82, "LDA": -1.94}, "e31_C_per_m2": {"r²SCAN+rVV10": -2.2, "r²SCAN": -2.61, "PBEsol": -2.01, "LDA": -1.48}, "e32_C_per_m2": {"r²SCAN+rVV10": -2.01, "r²SCAN": -2.08, "PBEsol": -1.89, "LDA": -1.72}, "e15_C_per_m2": {"r²SCAN+rVV10": -0.36, "r²SCAN": -0.42, "PBEsol": -0.36, "LDA": -0.26}, "e24_C_per_m2": {"r²SCAN+rVV10": 0.73, "r²SCAN": 0.73, "PBEsol": 0.79, "LDA": 0.8}, "d33f_pm_per_V": {"r²SCAN+rVV10": -0.93, "r²SCAN": -0.9, "PBEsol": -0.72, "LDA": -0.53}, "C11_C22_C33_GPa": {"r²SCAN+rVV10": [308, 355, 336], "r²SCAN": [280, 352, 338], "PBEsol": [304, 342, 323], "LDA": [345, 361, 333]}, "C23_C13_C12_GPa": {"r²SCAN+rVV10": [107, 82, 112], "r²SCAN": [105, 71, 99], "PBEsol": [107, 86, 114], "LDA": [115, 105, 136]}, "C44_C55_C66_GPa": {"r²SCAN+rVV10": [81, 71, 109], "r²SCAN": [78, 62, 102], "PBEsol": [75, 67, 105], "LDA": [80, 78, 115]}, "gap_eV": {"r²SCAN+rVV10": 1.52, "r²SCAN": 1.51, "PBEsol": 1.21, "LDA": 1.16, "HSE06": 2.13}, "lattice_constants_A": {"r²SCAN+rVV10": [5.314, 5.103, 5.099], "r²SCAN": [5.329, 5.114, 5.114], "PBEsol": [5.298, 5.091, 5.085], "LDA": [5.254, 5.057, 5.044]}, "what_explains_them_in_r²SCAN+rVV10": {"angles_deg": [91.4, 91.4, 91.3], "volume_per_cation_site_A3": 34.54, "density_g_per_cm3": 5.876, "by_element": {"Zr": {"coordination": 6.4, "bond_A": 2.152, "bader_charge_e": 2.61, "mean_born_charge_e": 5.29, "shift_against_O_pm_per_MV_per_cm": 1.05, "shift_against_O_pm_per_percent_of_strain": -1.39}, "O": {"coordination": 3.4, "bond_A": 2.152, "bader_charge_e": -1.35, "mean_born_charge_e": -2.73}}, "mean_stress_in_the_plane_GPa": 6.1, "anions'_mean_polar_shift_A": 0.282, "vacancies'_and_guest_anions'_sites": [{"what": "anion vacancy", "bonded_sites": ["Zr", "Zr", "Zr", "Zr"], "nearest_vacancy_A": 3.5}, {"what": "anion vacancy", "bonded_sites": ["Zr", "Zr", "Zr", "Zr"], "nearest_vacancy_A": 3.5}], "effective_polar_frequency_per_cm": 291, "ions'_part_of_the_permittivity_33": {"linear": 24.9, "between fields of ±1 MV/cm": 24.9}, "with_the_ions_clamped": {"e33_C_per_m2": 0.66, "C33_GPa": 391}, "ions'_part_of_e33_C_per_m2": {"linear": -2.59, "between strains of ±0.5%": -2.59}}}, "tetragonal (P4₂/nmc)": {"orientation": "It has its fourfold axis at about 55° to the film's normal.", "mean_static_permittivity": {"r²SCAN+rVV10": 66.2, "r²SCAN": 46.0, "PBEsol": 41.2, "LDA": 48.5}, "static_permittivity_normal_to_the_film": {"r²SCAN+rVV10": 31.9, "r²SCAN": 31.7, "PBEsol": 30.8, "LDA": 31.0}, "static_permittivity's_principal_values": {"r²SCAN+rVV10": [18.0, 41.8, 138.9], "r²SCAN": [18.4, 39.2, 80.4], "PBEsol": [20.0, 38.3, 65.3], "LDA": [19.6, 41.2, 84.9]}, "mean_optical_permittivity": {"r²SCAN+rVV10": 5.52, "r²SCAN": 5.43, "PBEsol": 6.04, "LDA": 6.16}, "gap_eV": {"r²SCAN+rVV10": 1.32, "r²SCAN": 1.35, "PBEsol": 1.01, "LDA": 0.87, "HSE06": 1.91}, "lattice_constants_A": {"r²SCAN+rVV10": [5.238, 5.109, 5.11], "r²SCAN": [5.266, 5.124, 5.118], "PBEsol": [5.214, 5.099, 5.098], "LDA": [5.16, 5.062, 5.061]}, "share_of_Hf_and_Zr_with_eight_bonds_of_those_that_vacancies_allow": {"r²SCAN+rVV10": 1.0, "r²SCAN": 0.46, "PBEsol": 0.42, "LDA": 1.0}, "what_explains_them_in_r²SCAN+rVV10": {"angles_deg": [91.2, 92.1, 92.1], "volume_per_cation_site_A3": 34.13, "density_g_per_cm3": 5.946, "by_element": {"Zr": {"coordination": 6.2, "bond_A": 2.149, "bader_charge_e": 2.62, "mean_born_charge_e": 5.31, "shift_against_O_pm_per_MV_per_cm": 3.53}, "O": {"coordination": 3.2, "bond_A": 2.148, "bader_charge_e": -1.35, "mean_born_charge_e": -2.74}}, "mean_stress_in_the_plane_GPa": 4.2, "anions'_mean_tetragonal_shift_along_a_b_c_A": [0.29, 0.0, 0.0], "vacancies'_and_guest_anions'_sites": [{"what": "anion vacancy", "bonded_sites": ["Zr", "Zr", "Zr", "Zr"], "nearest_vacancy_A": 4.5}, {"what": "anion vacancy", "bonded_sites": ["Zr", "Zr", "Zr", "Zr"], "nearest_vacancy_A": 4.5}], "effective_polar_frequency_per_cm": 175, "ions'_part_of_the_permittivity_33": {"linear": 85.2, "between fields of ±1 MV/cm": 82.2}}}, "monoclinic (P2₁/c)": {"orientation": "It has its long axis (when stress-free) at about 55° to the film's normal, its twofold axis at about 55° to the film's normal and the normal within its obtuse angle.", "mean_static_permittivity": {"r²SCAN+rVV10": 21.6, "r²SCAN": 22.0, "PBEsol": 22.6, "LDA": 21.4}, "static_permittivity_normal_to_the_film": {"r²SCAN+rVV10": 22.1, "r²SCAN": 22.4, "PBEsol": 23.0, "LDA": 21.8}, "static_permittivity's_principal_values": {"r²SCAN+rVV10": [18.5, 23.0, 23.3], "r²SCAN": [18.4, 23.6, 23.9], "PBEsol": [18.9, 24.3, 24.7], "LDA": [18.3, 22.7, 23.3]}, "mean_optical_permittivity": {"r²SCAN+rVV10": 5.63, "r²SCAN": 5.61, "PBEsol": 6.25, "LDA": 6.26}, "gap_eV": {"r²SCAN+rVV10": 1.11, "r²SCAN": 1.09, "PBEsol": 0.79, "LDA": 0.76, "HSE06": 1.65}, "lattice_constants_A": {"r²SCAN+rVV10": [5.123, 5.341, 4.966], "r²SCAN": [5.142, 5.35, 4.978], "PBEsol": [5.109, 5.332, 4.949], "LDA": [5.063, 5.298, 4.911]}, "what_explains_them_in_r²SCAN+rVV10": {"angles_deg": [90.2, 95.3, 90.8], "volume_per_cation_site_A3": 33.82, "density_g_per_cm3": 6.001, "by_element": {"Zr": {"coordination": 6.5, "bond_A": 2.139, "bader_charge_e": 2.6, "mean_born_charge_e": 5.23, "shift_against_O_pm_per_MV_per_cm": 0.61}, "O": {"coordination": 3.4, "bond_A": 2.136, "bader_charge_e": -1.34, "mean_born_charge_e": -2.7}}, "mean_stress_in_the_plane_GPa": -1.7, "vacancies'_and_guest_anions'_sites": [{"what": "anion vacancy", "bonded_sites": ["Zr", "Zr", "Zr", "Zr"], "nearest_vacancy_A": 4.2}, {"what": "anion vacancy", "bonded_sites": ["Zr", "Zr", "Zr"], "nearest_vacancy_A": 4.2}], "effective_polar_frequency_per_cm": 344, "ions'_part_of_the_permittivity_33": {"linear": 17.3, "between fields of ±1 MV/cm": 17.3}}}}, "changes": {"from": "ZrO2 with uncompensated vacancies on 3.12% of the O sites, as a (111) film at 0% biaxial strain", "the polar phase's static permittivity normal to the film": {"r²SCAN+rVV10": 1.1, "r²SCAN": 1.3, "PBEsol": 1.1, "LDA": 1.1, "methods_agree_on_the_sign": "yes"}, "the polar phase's e33, in C/m²": {"r²SCAN+rVV10": 0.09, "r²SCAN": -0.05, "PBEsol": 0.1, "LDA": 0.23, "methods_agree_on_the_sign": "no"}, "the polar phase's d33 with its plane clamped, in pm/V": {"r²SCAN+rVV10": 1.26, "r²SCAN": 1.32, "PBEsol": 1.32, "LDA": 1.38, "methods_agree_on_the_sign": "yes"}, "the tetragonal phase's static permittivity normal to the film, with its fourfold axis at about 55° to the film's normal": {"r²SCAN+rVV10": -18.7, "r²SCAN": -25.6, "PBEsol": -22.8, "LDA": -11.1, "methods_agree_on_the_sign": "yes"}}, "r²SCAN+rVV10_structure_of_the_polar_phase": {"cell_A": [[10.627, -0.125, -0.133], [-0.121, 10.204, -0.133], [-0.121, -0.125, 10.198]], "fractional_positions": {"Zr": "0.9822 0.9913 0.9969; 0.9826 0.9899 0.5028; 0.0188 0.7523 0.7439; 0.0144 0.7587 0.2480; 0.9851 0.4901 0.0016; 0.9841 0.4879 0.4993; 0.0138 0.2563 0.7493; 0.0136 0.2570 0.2467; 0.7605 0.9898 0.7549; 0.7666 0.9957 0.2520; 0.7348 0.7580 0.0021; 0.7372 0.7583 0.5048; 0.7668 0.4941 0.7514; 0.7660 0.4956 0.2512; 0.7350 0.2586 0.0011; 0.7357 0.2565 0.5012; 0.4832 0.9909 0.0000; 0.4832 0.9943 0.4981; 0.5149 0.7565 0.7456; 0.5158 0.7590 0.2506; 0.4847 0.4912 0.0009; 0.4854 0.4906 0.5005; 0.5159 0.2592 0.7499; 0.5143 0.2594 0.2473; 0.2669 0.9955 0.7494; 0.2647 0.9939 0.2499; 0.2344 0.7579 0.0008; 0.2372 0.7580 0.4984; 0.2676 0.4921 0.7510; 0.2656 0.4947 0.2501; 0.2347 0.2580 0.0008; 0.2345 0.2588 0.4993", "O": "0.8821 0.8575 0.6336; 0.8641 0.8579 0.3734; 0.8853 0.8566 0.1164; 0.9337 0.5959 0.8272; 0.8204 0.5906 0.5734; 0.9343 0.5934 0.3236; 0.8179 0.5929 0.0724; 0.8636 0.3582 0.8743; 0.8860 0.3566 0.6254; 0.8618 0.3580 0.3742; 0.8858 0.3607 0.1253; 0.9323 0.0889 0.8201; 0.8159 0.0891 0.5669; 0.9350 0.0927 0.3241; 0.8189 0.0967 0.0769; 0.6144 0.8962 0.8675; 0.6147 0.8930 0.3832; 0.6350 0.8960 0.1252; 0.6880 0.6631 0.8189; 0.5702 0.6630 0.5695; 0.6817 0.6599 0.3181; 0.5670 0.6620 0.0695; 0.6147 0.3957 0.8756; 0.6356 0.3947 0.6246; 0.6129 0.3931 0.3753; 0.6351 0.3944 0.1247; 0.6824 0.1613 0.8218; 0.5701 0.1581 0.5749; 0.6814 0.1583 0.3209; 0.5678 0.1600 0.0707; 0.3598 0.8598 0.8736; 0.3927 0.8630 0.6242; 0.3623 0.8595 0.3729; 0.3858 0.8590 0.1245; 0.4369 0.5901 0.8230; 0.3209 0.5956 0.5743; 0.4333 0.5951 0.3244; 0.3180 0.5931 0.0719; 0.3629 0.3573 0.8745; 0.3865 0.3594 0.6244; 0.3621 0.3606 0.3745; 0.3852 0.3596 0.1252; 0.4331 0.0948 0.8242; 0.3169 0.0946 0.5725; 0.4334 0.0949 0.3218; 0.3179 0.0927 0.0715; 0.1054 0.8876 0.8749; 0.1379 0.8916 0.6238; 0.1132 0.8939 0.3752; 0.1353 0.8937 0.1241; 0.1849 0.6567 0.8206; 0.0706 0.6577 0.5676; 0.1827 0.6599 0.3203; 0.0699 0.6580 0.0734; 0.1136 0.3923 0.8748; 0.1358 0.3930 0.6239; 0.1128 0.3926 0.3740; 0.1357 0.3939 0.1242; 0.1810 0.1565 0.8218; 0.0684 0.1580 0.5717; 0.1828 0.1598 0.3192; 0.0671 0.1617 0.0691"}}, "notes_on_the_results": {"doubts": ["In r²SCAN and PBEsol the tetragonal cell has distorted with the cell's own period, and only 42 to 46% of the Hf and Zr that could have eight bonds keep them. That can halve its permittivity. The other methods are in a less distorted form.", "The methods disagree widely on the tetragonal phase's mean static permittivity: from 41.2 to 66.2.", "The tetragonal phase's atoms moved further after its cell was relaxed, which leaves a stress of 0.4 GPa in PBEsol."]}, "run_times": ["one phase's search with PET-MAD, and its r²SCAN+rVV10 relaxations in our DFT code, 3 runs (96 atoms): 53 to 91 s each on 4 vCPUs (AMD EPYC).", "r²SCAN+rVV10 single points in our DFT code with a vacancy on each distinct site, and relaxations with steps from PET-MAD, 6 runs (94 to 95 atoms): 290 to 2,076 s each on 4 vCPUs (AMD EPYC).", "one phase's r²SCAN+rVV10 relaxations in our DFT code as a clamped film, with starts and steps from PET-MAD, 3 runs (94 atoms): 586 to 653 s each on 8 vCPUs (AMD EPYC, Intel Xeon).", "r²SCAN+rVV10 relaxations and responses to fields and strains, for 3 phases, in our DFT code (94 atoms): 3,001 s on 16 vCPUs (AMD EPYC).", "the phases relaxed again in r²SCAN, in our DFT code, with steps from PET-MAD (94 atoms): 778 s on 8 vCPUs (AMD EPYC).", "r²SCAN relaxations and responses to fields and strains, for 3 phases, in our DFT code (94 atoms): 4,397 s on 16 vCPUs (Intel Xeon).", "the phases relaxed again in PBEsol, in our DFT code, with steps from PET-MAD (94 atoms): 338 s on 8 vCPUs (AMD EPYC).", "PBEsol relaxations and responses to fields and strains, for 3 phases, in our DFT code (94 atoms): 2,921 s on 16 vCPUs (Intel Xeon).", "the phases relaxed again in LDA, in our DFT code, with steps from PET-MAD (94 atoms): 321 s on 8 vCPUs (AMD EPYC).", "LDA relaxations and responses to fields and strains, for 3 phases, in our DFT code (94 atoms): 788 s on 16 vCPUs (AMD EPYC).", "HSE06 single points in our DFT code, with a search for lower electronic states (94 atoms): 6,003 s on 16 vCPUs (Intel Xeon)."]}